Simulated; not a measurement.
{"formula": "HgZnS2", "space_group": "Cm", "property": "point defect", "of": {"defect": "Fe on Zn's site", "site": ["Zn", "2a", 0.4916, 0, 0.4785]}, "method": {"name": "HSE06 supercell at one k-point, with the atoms held where r²SCAN left them after a search in PBEsol, and corrected for its size", "program": "VASP 6.6.1, with our DFT code for the band gap and the permittivities, and pydefect 0.10.1 for the correction", "known_error": "Twelve levels of V to Ni in five semiconductors, none an oxide or halide, lay 0.2 eV too near the valence band on average and up to 0.75."}, "notes": ["Where Fe has a partly filled d or f shell, its levels are less sure, since its structures and spins come from semilocal functionals, and a hybrid too can misplace such a shell.", "An electron that might trap itself beside it wasn't sought. Only the nearest neighbours are listed, so longer bonds may be left out."], "caution": "The crystal's structure or ground state is in some doubt; see the notes after the results.", "structure": {"cell": {"a": 13.21, "b": 3.96, "c": 6.98, "beta": 99.4}, "sites": [["Hg", "2a", 0, 0, 0], ["Hg", "2a", 0.2428, 0, 0.7271], ["Zn", "2a", 0.4916, 0, 0.4785], ["Zn", "2a", 0.7483, 0, 0.2392], ["S", "2a", 0.1968, 0, 0.0686], ["S", "2a", 0.4386, 0, 0.7799], ["S", "2a", 0.6703, 0, 0.5165], ["S", "2a", 0.9279, 0, 0.317]], "relaxed_in": "r²SCAN", "starting_structure": "a calculated one from the Alexandria database"}, "values": {"host_band_gap_eV": 1.52, "stable_charges": [1, 0], "transition_levels": [{"charges": "+1/0", "above_valence_band_eV": 0.48, "below_conduction_band_eV": 1.04}]}, "ground_state": {"method": "r²SCAN", "program": "our DFT code", "energy_above_hull_meV_per_atom": 29, "magnetic_order": "none"}, "notes_on_the_results": {"notes": ["Charges from +4 to −2 were calculated, in a supercell of 48 atoms whose images lie 10.6 Å apart. There, at one mean-value k-point, away from Γ, VASP relaxed 35 defect structures with PBEsol, and then, with r²SCAN, the best at each charge that the defect held. A relaxation stops, often at its first step in the second functional, once it is predicted to gain under 4 meV more in the first or 8 meV in the second, and that gain is counted. One that runs out of steps may have up to 50 meV left. The size correction (after Kumagai and Oba) uses a static permittivity of 12.5 to 16.0 by axis. Of two sites it is on the one that is lowest at a charge of 0, by 0.07 eV in PBEsol. Its other charges were started only there, and on another site its levels may differ.", "VASP then ran HSE06 on five of the defect's structures and on the perfect cell, with the atoms held. Those are the states that were stable in r²SCAN or might become so, with any other spin that lay lowest in PBEsol but that neither of the two could hold, and the hybrid hasn't tested any other charge. The valence-band top is the perfect cell's highest level, moved by r²SCAN's step from its k-point to the true top, and the gap of 1.5 eV is HSE06's by our DFT code. These values leave out spin–orbit coupling, which hardly changes the ground state's gap.", "As the Fermi level rises through the gap, the defect's charge goes from +1 to 0. (+1/0) lies 0.48 eV above the valence-band top and 1.04 eV below the conduction-band bottom. No negative state was found to be stable in the gap.", "Counting from the valence-band top, the study from r²SCAN's energies, in the same gap, has (+1/0) at 0.94 eV.", "At a charge of 0, with four unpaired electrons and 95% of the atoms' spin on one Fe, it has 4 S at 2.31 to 2.36 Å, where Zn had 4 S at 2.32 to 2.36 Å. At a charge of +1, with five unpaired electrons and 86% of the atoms' spin on one Fe, it has 4 S at 2.27 to 2.33 Å, where Zn had 4 S at 2.32 to 2.36 Å.", "In HSE06 some of the charge is in a band at a charge of +4, +3 and +2, so those are left out.", "The remaining notes are on the crystal's structure and ground state.", "Without spin–orbit coupling, a narrow gap in r²SCAN of a compound of Sb, Te, Hg or Tl can be too wide as well as too narrow."]}, "run_times": {"this_property": ["Our DFT code, r²SCAN single point (8 atoms, 60 k-points): 12 s on 4 vCPUs (Intel Xeon).", "Our DFT code, HSE06 single point (8 atoms, 80 k-points): 56 s on 16 vCPUs (Intel Xeon).", "Our DFT code, r²SCAN single point with band energies (8 atoms, 135 k-points, bands at 4 k-points): 21 s on 4 vCPUs (Intel Xeon).", "Our DFT code, r²SCAN DFPT Γ-point phonons, permittivity and Born charges with their ground state (8 atoms, 128 k-points, further k-points of its own for the field's response): 67 s on 16 vCPUs (AMD EPYC).", "pydefect, finite-size charge corrections, 44 runs: 2 to 3 s each on 4 vCPUs, summing to 1.8 min.", "Its runs, timed or not, include those on the perfect crystal, and the semilocal search for the defect's structures."]}}